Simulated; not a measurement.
{"material": "amorphous SiO₂/largely crystalline HfO₂ with an oxide layer of 75% Mo and 25% P", "family": "dipole layers between amorphous silica and largely crystalline hafnia", "design": {"dopant": "Mo", "codopant": "P", "share": 25}, "added_cations_1e14_per_cm2": {"Mo": 5.44, "P": 1.81}, "method": "Learned potentials made this structure. NEP89 quenched the two films, and PET-MAD relaxed them, and then, with every mass set to 25 u, melted the middle of the stack at 5000 K, held it at 3200 K for 4.5 ps, cooled it to 1400 K in 9 ps and then to 100 K, and relaxed it. r²SCAN at 500 eV (PAW, Γ point, dipole correction) then relaxed it for up to 12 steps, towards 0.12 eV/Å. Atoms tagged 0 stayed where the potentials put them, and those tagged 2 moved as one body. The undoped stacks' and crystalline oxides' values were calculated beforehand in the DFT code, with the same PAW files. A threshold shift is the vacuum step of a blank, which is the same stack with a layer of HfO₂, less this stack's. In trials with P alone, no chain of bonds joined the silica to the hafnia in 3 of 16 cells. The shift of such a cell is that of two separate faces with the oxide between them, and not of a bonded gate stack.", "check_against_measurements": "This method missed its check: for six elements, differences between mean shifts were 0.32 V off, where 0.25 was allowed and predicting no change gives 0.44. That supports a large change's direction, and not its size. The other quantities are unchecked. No measured shift was compared for Mo. No measured shift was compared for P.", "limits": "There is no silicon channel, gate metal or fixed charge, and the layer was put at the interface by hand. The potentials have no explicit long-range electrostatics. PET-MAD's energies favour large dipoles more than r²SCAN's do, so it probably exaggerates differences between layers. The slab's free faces can set its gap. The melt's height is fixed by an assumed volume for each oxide, which the added thickness mostly repeats.", "note": "This is one small glass. Its step scatters from glass to glass by 0.6 to 1.2 V, depending on the layer, so only the mean of many is a prediction. A state's shares are as the DFT code divides it among the atoms, and another division would give other shares.", "zero_of_the_shifts": "The blank only adds HfO₂ to HfO₂, which should shift nothing, yet its vacuum step lies 0.26 ± 0.05 V from that of the stack with no layer, for an unknown cause. So the zero of these shifts is unsure by about that much, and those from the blank were mostly more negative than the measured ones. This layer's mean shift is negative from the blank and positive from the stack with no layer, so the calculation doesn't show which way it moves a threshold.", "r2SCAN": {"vacuum_step_hafnia_less_silica_eV": -2.782, "slab_gap_eV": 1.007, "highest_filled_state_shares": {"O": 0.96, "Si": 0.03, "Hf": 0.0, "Mo": 0.01, "P": 0.0}, "lowest_empty_state_shares": {"O": 0.35, "Si": 0.0, "Hf": 0.03, "Mo": 0.62, "P": 0.0}, "threshold_shift_V": 1.122, "largest_force_left_eV_per_angstrom": 0.427, "dopants": {"Mo": {"effective_coordination_number": 4.13, "oxygen_bond_angstrom": 1.793, "share_of_its_oxygens_on_Si": 0.08, "share_of_its_oxygens_on_Hf": 0.68}, "P": {"effective_coordination_number": 3.93, "oxygen_bond_angstrom": 1.541, "share_of_its_oxygens_on_Si": 0.0, "share_of_its_oxygens_on_Hf": 0.88}}, "Si_O_Si_bridges": 47, "oxygens_on_one_Si": 2, "O_O_bonds": 0}, "structure_from_the_learned_potentials": {"cell_angstrom": [10.5, 10.5, 31.0], "elements": "O O O O O O Si O O O O Si O Si O O O O O O Si Si O O O Si O O Si Si O O Si O O O Si Si O O O Si O Si O Si O O O O O Si Si Si O O Si Si O Si O Si O Si O O O Si O O O Si O Hf Hf O O Hf O Hf Hf O O Hf O O Hf O O O O O Hf Hf Hf O O O O O O Hf O Hf O O O Hf O Hf O Hf Hf Hf O O Hf O O O O O O Hf O O O O O O O O Hf O O O Hf Hf O O Hf Hf O O Mo O O O Mo Mo O O Mo O O O O O P O P O O O O O Mo O O Mo O O O O O", "tags": "0111001010010010101010111001010000101100101101000110011100100100110111011222112211222222211111112221222212221112211111212111122211211221212221111111111111111111111111111111111", "positions_angstrom": [[5.513, 0.102, 5.681], [9.623, 0.571, 9.881], [0.132, 6.435, 12.323], [6.358, 7.144, 10.377], [1.048, 9.253, 6.445], [4.401, 6.578, 8.57], [4.328, 3.641, 9.822], [0.268, 1.223, 5.64], [5.834, 1.17, 12.678], [9.171, 1.807, 7.626], [7.974, 6.078, 5.512], [4.783, 2.416, 12.591], [6.774, 4.021, 6.49], [9.333, 6.546, 8.254], [8.158, 0.237, 12.049], [2.059, 8.61, 8.758], [9.75, 8.766, 11.184], [5.366, 3.629, 8.572], [9.413, 6.556, 9.88], [2.837, 3.448, 9.132], [5.148, 7.678, 9.476], [8.251, 4.642, 6.291], [4.415, 5.024, 10.7], [8.091, 7.034, 12.227], [0.033, 10.032, 16.636], [6.03, 10.327, 8.695], [4.247, 4.987, 6.527], [6.32, 0.175, 10.225], [10.263, 1.562, 8.779], [2.534, 8.626, 10.268], [8.074, 7.434, 7.699], [4.642, 2.486, 6.273], [9.298, 1.867, 6.006], [9.106, 3.44, 5.569], [0.159, 0.472, 12.311], [2.879, 0.58, 6.18], [6.587, 0.026, 11.827], [1.63, 5.994, 11.795], [4.71, 0.629, 8.155], [7.489, 8.835, 5.585], [2.61, 0.102, 13.117], [4.408, 0.924, 6.565], [1.963, 7.302, 10.939], [1.713, 0.607, 11.897], [7.22, 0.104, 7.642], [4.485, 5.298, 12.321], [5.75, 8.758, 8.458], [9.016, 5.047, 7.68], [2.831, 7.26, 6.624], [1.89, 2.107, 11.291], [2.025, 10.053, 10.732], [1.318, 0.357, 6.561], [1.547, 7.996, 7.351], [1.597, 3.273, 10.2], [2.922, 5.647, 12.745], [1.364, 4.68, 10.921], [7.268, 7.373, 6.266], [4.265, 6.544, 6.948], [6.257, 9.009, 12.317], [5.257, 3.793, 6.959], [1.049, 0.831, 8.098], [6.545, 7.449, 11.966], [5.643, 7.14, 6.305], [7.098, 10.354, 6.03], [4.539, 2.479, 10.949], [4.132, 8.493, 10.432], [0.276, 7.023, 7.634], [9.54, 10.366, 11.339], [5.445, 6.538, 12.722], [0.231, 2.955, 9.415], [8.124, 0.929, 5.368], [9.482, 7.18, 11.396], [9.768, 1.856, 21.26], [0.415, 1.872, 25.201], [0.416, 7.127, 25.199], [5.668, 3.026, 25.623], [4.756, 9.944, 17.114], [4.453, 6.75, 21.6], [9.169, 8.277, 25.624], [9.166, 9.712, 24.096], [10.17, 8.411, 20.341], [9.203, 6.679, 21.188], [2.16, 8.275, 25.626], [7.415, 7.129, 25.204], [7.415, 0.623, 23.615], [3.915, 0.623, 23.613], [2.166, 4.462, 24.103], [5.666, 8.277, 25.632], [9.166, 5.835, 25.573], [5.443, 9.757, 21.981], [3.701, 5.566, 20.192], [2.422, 1.855, 21.195], [0.326, 5.421, 21.475], [4.45, 3.007, 17.382], [2.114, 6.68, 19.296], [9.036, 5.044, 14.117], [7.419, 3.349, 23.808], [3.915, 5.874, 23.618], [0.418, 5.866, 23.62], [4.138, 0.086, 19.686], [0.417, 3.34, 23.81], [3.915, 7.125, 25.204], [5.662, 0.585, 25.57], [2.164, 9.71, 24.094], [1.71, 6.015, 17.343], [0.415, 8.59, 23.801], [2.168, 5.833, 25.574], [5.667, 4.466, 24.098], [7.321, 0.651, 20.597], [7.321, 9.17, 21.265], [9.173, 5.395, 16.807], [5.665, 9.714, 24.1], [9.169, 4.464, 24.102], [1.294, 8.379, 16.49], [0.441, 7.93, 18.55], [9.041, 4.285, 22.0], [7.642, 1.671, 18.639], [4.921, 2.023, 21.609], [2.163, 3.022, 25.631], [9.128, 9.449, 21.955], [3.916, 3.348, 23.813], [3.521, 3.128, 19.089], [2.146, 4.453, 22.031], [7.541, 7.474, 17.983], [1.076, 1.744, 14.846], [9.164, 0.582, 25.568], [3.916, 8.597, 23.815], [0.415, 0.616, 23.616], [7.73, 5.835, 19.108], [6.364, 7.244, 21.357], [7.414, 5.876, 23.62], [7.328, 3.294, 20.359], [7.518, 5.43, 21.023], [9.166, 3.025, 25.628], [5.664, 5.835, 25.572], [2.34, 9.8, 15.572], [7.416, 1.879, 25.197], [3.721, 3.641, 20.944], [7.415, 8.597, 23.813], [2.164, 0.58, 25.566], [3.914, 1.875, 25.199], [7.882, 2.175, 21.791], [2.614, 9.916, 22.0], [3.654, 7.996, 20.292], [2.569, 0.998, 14.841], [3.67, 2.186, 13.731], [5.514, 4.783, 21.867], [0.957, 5.096, 19.702], [7.052, 4.566, 17.152], [0.804, 1.364, 20.416], [8.2, 8.497, 19.664], [5.18, 3.971, 12.944], [3.984, 0.43, 21.52], [2.669, 6.991, 15.388], [3.423, 1.698, 16.309], [0.868, 10.123, 20.221], [6.241, 3.586, 15.977], [8.257, 3.388, 17.874], [9.146, 10.276, 17.212], [10.414, 7.404, 15.288], [2.447, 5.628, 16.028], [8.372, 8.946, 16.958], [2.874, 8.259, 17.887], [6.864, 6.304, 16.512], [5.79, 8.109, 18.686], [8.29, 0.935, 16.716], [4.329, 9.139, 18.518], [5.842, 1.732, 18.062], [9.198, 0.126, 18.729], [10.044, 5.637, 15.314], [1.289, 4.865, 15.211], [3.588, 4.676, 16.259], [5.702, 4.525, 18.284], [0.796, 2.073, 18.901], [1.202, 7.266, 21.086]]}, "structure_after_r2SCAN": {"cell_angstrom": [10.5, 10.5, 31.0], "elements": "O O O O O O Si O O O O Si O Si O O O O O O Si Si O O O Si O O Si Si O O Si O O O Si Si O O O Si O Si O Si O O O O O Si Si Si O O Si Si O Si O Si O Si O O O Si O O O Si O Hf Hf O O Hf O Hf Hf O O Hf O O Hf O O O O O Hf Hf Hf O O O O O O Hf O Hf O O O Hf O Hf O Hf Hf Hf O O Hf O O O O O O Hf O O O O O O O O Hf O O O Hf Hf O O Hf Hf O O Mo O O O Mo Mo O O Mo O O O O O P O P O O O O O Mo O O Mo O O O O O", "tags": "0111001010010010101010111001010000101100101101000110011100100100110111011222112211222222211111112221222212221112211111212111122211211221212221111111111111111111111111111111111", "positions_angstrom": [[5.513, 0.102, 5.681], [9.638, 0.567, 9.889], [0.134, 6.436, 12.339], [6.369, 7.14, 10.369], [1.048, 9.253, 6.445], [4.401, 6.578, 8.57], [4.323, 3.673, 9.801], [0.268, 1.223, 5.64], [5.855, 1.197, 12.675], [9.171, 1.807, 7.626], [7.974, 6.078, 5.512], [4.879, 2.489, 12.523], [6.774, 4.021, 6.49], [9.333, 6.546, 8.254], [8.175, 0.251, 12.057], [2.059, 8.61, 8.758], [9.759, 8.766, 11.193], [5.366, 3.629, 8.572], [9.42, 6.55, 9.884], [2.837, 3.448, 9.132], [5.156, 7.674, 9.467], [8.251, 4.642, 6.291], [4.383, 5.05, 10.695], [8.096, 7.038, 12.222], [0.388, 10.562, 17.103], [6.03, 10.327, 8.695], [4.247, 4.987, 6.527], [6.33, 0.19, 10.224], [10.263, 1.562, 8.779], [2.539, 8.58, 10.27], [8.074, 7.434, 7.699], [4.642, 2.486, 6.273], [9.298, 1.867, 6.006], [9.106, 3.44, 5.569], [0.165, 0.468, 12.331], [2.879, 0.58, 6.18], [6.608, 0.041, 11.815], [1.63, 5.966, 11.812], [4.71, 0.629, 8.155], [7.489, 8.835, 5.585], [2.559, 0.242, 13.271], [4.408, 0.924, 6.565], [1.968, 7.231, 10.897], [1.724, 0.599, 11.95], [7.22, 0.104, 7.642], [4.497, 5.335, 12.306], [5.75, 8.758, 8.458], [9.016, 5.047, 7.68], [2.831, 7.26, 6.624], [1.931, 2.061, 11.276], [2.071, 9.97, 10.873], [1.318, 0.357, 6.561], [1.547, 7.996, 7.351], [1.607, 3.245, 10.21], [2.937, 5.653, 12.778], [1.371, 4.618, 10.994], [7.268, 7.373, 6.266], [4.265, 6.544, 6.948], [6.274, 9.028, 12.302], [5.257, 3.793, 6.959], [1.049, 0.831, 8.098], [6.557, 7.466, 11.949], [5.643, 7.14, 6.305], [7.098, 10.354, 6.03], [4.585, 2.511, 10.916], [4.137, 8.46, 10.44], [0.276, 7.023, 7.634], [9.554, 10.367, 11.342], [5.439, 6.584, 12.716], [0.234, 2.945, 9.435], [8.124, 0.929, 5.368], [9.492, 7.178, 11.394], [9.988, 2.415, 21.384], [0.623, 2.34, 25.419], [0.623, 7.594, 25.417], [5.876, 3.493, 25.84], [4.884, 10.485, 17.38], [4.692, 7.212, 21.842], [9.377, 8.744, 25.842], [9.374, 10.179, 24.313], [10.512, 8.83, 20.778], [9.478, 7.086, 21.405], [2.368, 8.742, 25.843], [7.623, 7.596, 25.422], [7.622, 1.09, 23.832], [4.122, 1.09, 23.83], [2.373, 4.928, 24.32], [5.874, 8.744, 25.849], [9.374, 6.302, 25.79], [5.638, 10.29, 22.165], [3.909, 6.024, 20.47], [2.556, 2.284, 21.393], [0.567, 5.773, 21.674], [4.477, 3.382, 17.51], [2.355, 7.14, 19.516], [8.857, 6.023, 14.825], [7.626, 3.816, 24.025], [4.123, 6.341, 23.835], [0.626, 6.333, 23.837], [4.263, 0.585, 19.928], [0.625, 3.807, 24.028], [4.122, 7.592, 25.421], [5.87, 1.052, 25.787], [2.372, 10.177, 24.312], [1.712, 6.645, 17.5], [0.623, 9.057, 24.019], [2.376, 6.3, 25.791], [5.875, 4.933, 24.316], [7.506, 1.224, 20.759], [7.532, 9.724, 21.261], [9.429, 6.743, 17.413], [5.873, 10.181, 24.318], [9.377, 4.931, 24.319], [1.63, 8.895, 16.785], [0.851, 8.482, 18.97], [9.232, 4.725, 22.229], [7.879, 2.446, 18.728], [5.056, 2.502, 21.812], [2.371, 3.489, 25.848], [9.272, 9.927, 22.162], [4.124, 3.815, 24.031], [3.636, 3.467, 19.29], [2.351, 4.849, 22.256], [8.008, 8.005, 18.18], [1.188, 2.019, 14.916], [9.372, 1.05, 25.786], [4.124, 9.064, 24.032], [0.622, 1.083, 23.834], [7.632, 6.417, 19.39], [6.586, 7.788, 21.614], [7.622, 6.342, 23.838], [7.596, 3.83, 20.477], [7.714, 5.971, 21.271], [9.374, 3.492, 25.845], [5.871, 6.302, 25.79], [2.651, 10.19, 15.797], [7.624, 2.346, 25.415], [3.878, 4.075, 21.09], [7.622, 9.064, 24.031], [2.372, 1.047, 25.784], [4.122, 2.342, 25.416], [8.103, 2.697, 21.944], [2.811, 10.358, 22.226], [3.942, 8.475, 20.496], [2.701, 1.323, 14.864], [3.72, 2.364, 13.651], [5.766, 5.273, 22.095], [1.203, 5.52, 19.887], [6.765, 5.264, 17.377], [0.968, 1.831, 20.501], [8.682, 8.958, 19.866], [5.298, 4.033, 12.88], [4.164, 0.886, 21.725], [2.869, 7.372, 15.551], [3.589, 2.133, 16.304], [1.098, 10.59, 20.466], [6.006, 4.299, 16.141], [8.207, 4.238, 17.817], [9.476, 10.958, 17.527], [10.701, 8.124, 15.452], [2.452, 6.09, 16.226], [8.606, 9.695, 17.272], [3.343, 8.515, 18.054], [6.773, 7.023, 16.875], [6.291, 8.999, 19.1], [8.767, 1.671, 16.92], [4.638, 9.602, 18.778], [6.086, 2.332, 18.173], [9.423, 0.891, 19.034], [10.138, 6.477, 15.804], [1.196, 5.422, 15.472], [3.442, 5.026, 16.58], [5.502, 5.099, 18.547], [1.11, 2.512, 18.982], [1.535, 7.597, 21.399]]}, "run_times": ["melt and quench of 2 cells with the learned potential PET-MAD, 64 runs (175 atoms): 2,249 to 5,786 s each on 4 vCPUs (AMD EPYC, Intel Xeon).", "r²SCAN relaxation, 127 runs (175 atoms): 171 to 1,363 s each on 16 vCPUs (AMD EPYC, Intel Xeon).", "HSE06 single point, 3 runs (175 atoms): 626 to 751 s each on 16 vCPUs (AMD EPYC).", "r²SCAN relaxation (175 atoms): 1,046 s on 16 vCPUs (Intel Xeon)."]}